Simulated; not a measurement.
{"formula": "MgNbRhZn", "space_group": "F-43m", "property": "Bader charges", "method": {"name": "r²SCAN, with Bader's analysis of the density", "program": "our DFT code", "known_error": "In our tests on over 100 crystals, our DFT code's and VASP's mean charges of an element differed by 0.01 e in the median, and by about 0.3 e at most, in perchlorates, where our DFT code's match a calculation with all the electrons."}, "notes": ["A Bader charge is not an oxidation state: in a salt it's usually smaller, and in an alloy it also counts how the atoms share the space.", "Our own script averages the atoms' charges, and gives any maximum of the density on a bond between two like atoms of a non-metal or metalloid to those atoms.", "Electrons between the atoms, as in an electride, count as an atom's unless the density has a maximum there."], "caution": "The crystal's structure or ground state is in some doubt; see the notes after the results.", "structure": {"cell": {"a": 6.295}, "sites": [["Mg", "4a", 0, 0, 0], ["Nb", "4b", 0.5, 0.5, 0.5], ["Rh", "4c", 0.25, 0.25, 0.25], ["Zn", "4d", 0.75, 0.75, 0.75]], "relaxed_in": "r²SCAN", "starting_structure": "a calculated one from the Open Quantum Materials Database"}, "values": {"mean_charges_e": {"Mg": 1.59, "Nb": 0.92, "Rh": -1.9, "Zn": -0.6}, "mean_basin_volumes_Å3": {"Mg": 5.2, "Nb": 15.8, "Rh": 24.4, "Zn": 16.9}}, "ground_state": {"method": "r²SCAN", "program": "our DFT code", "energy_above_hull_meV_per_atom": 87, "magnetic_order": "none"}, "notes_on_the_results": {"notes": ["The remaining notes are on the crystal's structure and ground state.", "The ground state's bands, in r²SCAN, touch or overlap only slightly, and that functional can close a real gap."]}, "run_times": {"this_property": ["Our DFT code, r²SCAN single point with Bader charges (4 atoms, 15×15×15 k-mesh): 11 s on 4 vCPUs (AMD EPYC)."]}}